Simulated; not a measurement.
{"formula": "Ba2YSe3", "space_group": "C2/m", "property": "band gap", "method": {"name": "HSE06, without phonons or spin–orbit coupling", "program": "dft", "known_error": "In our tests HSE06 closed several narrow gaps, of up to 0.3 eV, and an optical one of 0.75 eV. A zero can also be false where the real crystal has a lower symmetry."}, "notes": ["The calculation keeps the crystal's symmetry, so it could miss a gap that needs orbitals or charges to order, or atoms to pair."], "values": {"band_gap_eV": 0.0}, "structure": {"cell": {"a": 7.63, "b": 13.204, "c": 7.781, "beta": 109.17}, "sites": [["Ba", "2a", 0, 0, 0], ["Ba", "2d", 0, 0.5, 0.5], ["Ba", "4g", 0, 0.3402, 0], ["Y", "4h", 0, 0.1678, 0.5], ["Se", "4i", 0.2155, 0, 0.7176], ["Se", "8j", 0.2463, 0.1786, 0.2759]], "relaxed_in": "r²SCAN+rVV10", "starting_structure": "a guess, made by putting other elements into a known structure and scaling its cell"}, "ground_state": {"method": "r²SCAN+rVV10", "program": "dft", "energy_above_hull_meV_per_atom": 34, "band_gap_eV": 0.0, "magnetic_order": "none"}, "run_times": {"this_property": ["HSE06 single point with band energies (12 atoms, 36 k-points, bands at 5 k-points): 38 s on 16 vCPUs (AMD EPYC)."]}}